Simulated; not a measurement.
{"formula": "La2Au3Ga5", "space_group": "Ibam", "property": "optical response and colour of a metal", "method": {"name": "r²SCAN", "program": "dft", "known_error": "In our tests on 21 metals, its reflectance near 633 nm missed the measured one by 4 percentage points in the median, but by 19 to 28 in copper, TiN and AuAl₂, and in an earlier test by 38 in VN."}, "notes": ["The spectrum is that of independent particles, without local fields or spin–orbit coupling. The free electrons' damping isn't calculated, but taken as 0.1 eV. The transitions between bands are smeared by 0.1 eV, and their lifetimes, which would smooth peaks and dips, are left out.", "A reflectance is a flat surface's at normal incidence, and the colour is that of its mirror reflection in daylight. They and ε are means over polarisations. The film is free-standing and has that mean ε, and the sunlight is AM1.5G. The sphere is far smaller than the wavelength, and a value for a range is a mean over photon energy.", "r²SCAN puts the filled d bands of Au too high, so any transitions from them begin too low, in a true metal by some tenths of an eV. r²SCAN misplaces the f levels of La, so the transitions from or to them are unreliable.", "The lowest plasmon is taken as the first energy at which ε₁ rises through zero with an ε₂ under 2, or under 5 if that zero is sharp. The strongest peak of energy loss can lie far higher. Over 8 eV ε₁ often grazes zero, so the plasmon can be many eV wide, and another zero could have counted. Its energy hasn't been tested against measurement."], "values": {"unscreened_plasma_energy_of_free_electrons_eV": 4.01, "least_unscreened_plasma_energy_over_polarisations_eV": 3.63, "polarisation_of_plasmon_and_onset": "along b", "lowest_plasmon_eV": 13.34, "interband_onset_eV": null, "reflectance_percent": {"450 nm": 50, "550 nm": 52, "633 nm": 54, "650 nm": 54}, "permittivity_at_633_nm": {"ε1": -1.4, "ε2": 19}, "interband_ε2": {"0.5 eV": 71, "0.75 eV": 41, "1 eV": 31, "1.25 eV": 22, "1.5 eV": 18, "2 eV": 18, "3 eV": 14, "5 eV": 7.2}, "plasmonic_quality_−ε1/ε2_at_633_nm": 0.08, "colour_CIELAB": {"L*": 77, "a*": 1, "b*": 2, "C*": 2}, "sunlight_absorbed_by_an_opaque_piece_percent": 40, "daylight_through_a_10_nm_film_percent": 26, "width_of_hyperbolic_range_eV": 0.0, "absorption_of_a_small_sphere_in_water_um2_per_um3": {"400 to 700 nm": 16, "700 to 1350 nm": 6.3}, "mean_interband_ε2_from_800_to_2500_nm": 33}, "structure": {"cell": {"a": 10.588, "b": 12.426, "c": 6.254}, "sites": [["La", "8j", 0.2386, 0.3732, 0], ["Au", "4a", 0, 0, 0.25], ["Au", "8j", 0.1198, 0.6321, 0], ["Ga", "4b", 0.5, 0, 0.25], ["Ga", "8g", 0, 0.2352, 0.25], ["Ga", "8j", 0.1425, 0.118, 0]], "relaxed_in": "r²SCAN", "starting_structure": "a calculated one from the Alexandria database"}, "ground_state": {"method": "r²SCAN", "program": "dft", "energy_above_hull_meV_per_atom": 0, "magnetic_order": "none"}, "notes_on_the_results": {"notes": ["The free electrons' plasma energy is 4.01 eV (3.6 along a, 4.2 along b and 4.1 along c). The plasmon is given for light polarised along b, where the crystal conducts best. With the transitions between bands, the lowest plasmon lies at 13.34 eV, where that polarisation's ε₁ rises through zero and ε₂, with the free electrons' part, is 0.77.", "For light polarised along b, the ε₂ of the transitions between bands is already over 1 at 0.3 eV, the lowest energy that is looked at, so no onset is given. A clear window, in which it stays under 1 just above the plasmon, is looked for only where the plasmon lies under 5 eV.", "At 633 nm, by axis, ε is 0.10 + 17i along a, −1.8 + 20i along b and −2.6 + 20i along c. Depending on the polarisation, it reflects 50% along a, 55% along b and 56% along c, a contrast of 6 points.", "The absorption of a small sphere of it in water has no strong, clear peak between 0.5 and 5 eV, but rises to 75 μm² per μm³ by 5 eV. The sphere's plasmon needs ε₁ near −3.5 and a small ε₂.", "From 1.91 eV to 3.12 eV, ε₁ is negative for one polarisation and positive for another, and that is the widest of several such stretches. But to count as hyperbolic it has to be larger in size than ε₂ in both, and no such range is 0.05 eV wide. Within that stretch it comes nearest at 2.60 eV, where ε is 2.9 + 14i along a, −2.5 + 15i along b and −3.7 + 16i along c."]}, "run_times": {"this_property": ["r²SCAN single point with independent-particle optics (20 atoms, 144 k-points, 311 bands, k·p interpolation between the k-points): 1.9 min on 16 vCPUs (AMD EPYC)."]}}